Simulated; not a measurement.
{"formula": "BaAl2O(BO3)2", "space_group": "R32", "property": "dielectric response", "method": {"name": "r²SCAN perturbation theory, at 0 K", "program": "dft", "known_error": "In our tests against measurements, in r²SCAN, electronic permittivities of main-group and closed-shell compounds were typically 4% too high (65 crystals), and static ones under 20 were 4% off (85, mostly measured at room temperature)."}, "notes": ["The indices and the reflectance, at normal incidence, hold well below the gap and above the vibrations, and the polarisability is by Clausius and Mossotti's relation. A single permittivity is a mean over directions, and the single index and the reflectance follow from the mean electronic permittivity. The principal indices are listed lowest first, and the birefringence is their spread.", "Tensors have x along a and y in the plane of a and b, and a Born tensor is that of the atom at its site's listed position, with a row for each direction of the field. An element's sites are numbered in the structure's order.", "The listed frequencies are harmonic, at Γ and transverse, with each degenerate set given once. Stability away from Γ wasn't calculated.", "The static permittivity is for a cell that keeps its shape, so it leaves out any part from a piezoelectric strain.", "The remaining notes are on the crystal's structure and ground state.", "The gap in r²SCAN is typically 20 to 30% too narrow, by our tests."], "values": {"static_permittivity": 5.77, "electronic_permittivity": 2.4, "ionic_permittivity": 3.37, "refractive_index": 1.55, "principal_refractive_indices": [1.499, 1.576, 1.576], "birefringence": 0.077, "reflectance_below_the_gap": 0.047, "electronic_polarisability_Å3_per_formula_unit": 13.6, "static_permittivity_tensor": [[6.21, 0, 0], [0, 6.21, 0], [0, 0, 4.9]], "electronic_permittivity_tensor": [[2.48, 0, 0], [0, 2.48, 0], [0, 0, 2.25]], "born_charges_e": [{"site": "Ba", "mean": 2.52, "tensor": [[2.62, 0, 0], [0, 2.62, 0], [0, 0, 2.31]]}, {"site": "Al", "mean": 2.74, "tensor": [[2.64, -0.08, 0], [0.08, 2.64, 0], [0, 0, 2.95]]}, {"site": "B", "mean": 2.1, "tensor": [[2.87, -0.01, 0], [0.01, 2.87, 0], [0, 0, 0.57]]}, {"site": "O1", "mean": -1.72, "tensor": [[-1.2, 0, 0], [0, -1.2, 0], [0, 0, -2.77]]}, {"site": "O2", "mean": -1.75, "tensor": [[-2.5, -0.46, -0.03], [-0.43, -1.64, -0.24], [-0.08, -0.24, -1.1]]}], "infrared_active_frequencies_cm-1": [41, 103, 111, 121, 219, 254, 293, 422, 484, 488, 725, 730, 732, 1070, 1103, 1283, 1293], "permittivity_that_each_adds": [0.05, 0.56, 0.28, 0.94, 0.02, 0.03, 0.18, 0.17, 0.61, 0.01, 0.04, 0.03, 0.06, 0.0, 0.07, 0.3, 0.01], "other_optical_frequencies_cm-1": [165, 310, 652, 774, 1082], "highest_polar_longitudinal_frequency_cm-1": 1407}, "structure": {"cell": {"a": 5.022, "c": 24.519}, "sites": [["Ba", "3a", 0, 0, 0], ["Al", "6c", 0, 0, 0.4315], ["B", "6c", 0, 0, 0.2632], ["O", "3b", 0, 0, 0.5], ["O", "18f", 0.0269, 0.5748, 0.9328]], "relaxed_in": "r²SCAN", "starting_structure": "a calculated one from the Materials Project"}, "measured": ["The measured electronic permittivity is 2.3, along c, at the longest wavelength measured, from the refractive index (assessed by Wang, Bulletin of Materials Science, 2003).", "The measured electronic permittivity is 2.46, in the basal plane, at the longest wavelength measured, from the refractive index (assessed by Wang, Bulletin of Materials Science, 2003)."], "ground_state": {"method": "r²SCAN", "program": "dft", "energy_above_hull_meV_per_atom": 18, "magnetic_order": "none"}, "notes_on_the_results": {"notes": ["Of the 3.37 that the ions add to the mean permittivity, 0.94 comes from the vibration at 121 cm⁻¹ (kinetic energy 44% Ba, 35% O and 16% Al), 0.61 from that at 484 cm⁻¹ (58% O and 41% Al) and 0.56 from that at 103 cm⁻¹ (60% O and 34% Ba). The polar vibrations' mean frequency, weighted by what each adds and taken over inverse squares, is 150 cm⁻¹. That leaves out those under 103 cm⁻¹, which together add only 0.05.", "The lowest optical vibration's kinetic energy is 81% O and 11% Al, and the highest one's 71% B and 29% O."]}, "run_times": {"this_property": ["r²SCAN DFPT Γ-point phonons, permittivity and Born charges with their ground state (12 atoms, 64 k-points, further k-points of its own for the field's response): 19 s on 16 vCPUs (AMD EPYC)."]}}